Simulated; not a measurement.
{"formula": "Cs5RbF6", "space_group": "C2/m", "property": "relaxed structure and formation energy", "method": {"name": "r²SCAN", "program": "dft", "known_error": "On oxides and halides in our tests, it missed measured formation enthalpies by 0.07 eV per atom and volumes by 1% on average. Its competing phases and elements may have used any of our builds. Put on one zero, their energies agreed within 0.13 meV per atom in nine of ten, but about one magnetic run in fifty ended in another state."}, "notes": ["A learned potential took the relaxation's first steps, and DFT finished it. No distortion of lower symmetry was looked for, except any that an order of spins or orbitals brings, so the crystal may be unstable against one.", "The hull is built from a list of measured and predicted phases of these elements, in the same method. Most of those were relaxed by a learned potential and then loosely by DFT, which in a few left the potential's cell as it was.", "A label such as Cs1 counts that element's sites, in the structure's order.", "The formation energy is relative to bcc Cs, bcc Rb and F₂ molecules.", "Our list of phases has no other structure of this formula, so none was compared.", "The gap of a halide in r²SCAN is typically 25 to 35% too narrow, by our tests."], "structure": {"cell": {"a": 7.291, "b": 12.625, "c": 7.285, "beta": 109.5}, "sites": [["Cs", "2a", 0, 0, 0], ["Cs", "4g", 0, 0.3328, 0], ["Cs", "4h", 0, 0.1666, 0.5], ["Rb", "2d", 0, 0.5, 0.5], ["F", "4i", 0.2604, 0, 0.7447], ["F", "8j", 0.2418, 0.3394, 0.7437]], "relaxed_in": "r²SCAN", "before_relaxation": {"source": "a calculated one from the Alexandria database", "space_group": "C2/m", "cell": {"a": 7.402, "b": 12.8, "c": 7.401, "beta": 109.6}, "sites": [["Cs", "2a", 0, 0, 0], ["Cs", "4g", 0, 0.3344, 0], ["Cs", "4h", 0, 0.1661, 0.5], ["Rb", "2d", 0, 0.5, 0.5], ["F", "4i", 0.2585, 0, 0.7447], ["F", "8j", 0.2431, 0.3386, 0.7448]]}}, "values": {"formation_energy_eV_per_atom": -2.855, "energy_above_hull_meV_per_atom": 4, "cohesive_energy_eV_per_atom": 3.64, "band_gap_eV": 6.15, "gap_is_direct": false, "least_direct_gap_eV": 6.2, "density_g_per_cm3": 4.54, "volume_Å3_per_atom": 26.34, "magnetic_order": "none", "dimensions_of_bonding": 3, "is_polar": false, "nearest_neighbours_Å": {"Rb–F": 2.88, "Cs–F": 2.97}, "neighbours": {"Cs1": "6 F (4 at 2.97 and 2 at 3.07 Å) [CsF₆ octahedron, angles 86 to 94°]", "Cs2": "6 F (4 at 2.97 and 2 at 3.07 Å) [CsF₆ octahedron]", "Cs3": "6 F at 2.99 Å [CsF₆ octahedron]", "Rb": "6 F at 2.88 Å [RbF₆ octahedron]", "F1": "1 Rb at 2.88 Å and 5 Cs (2 at 2.97, 2 at 2.99 and 1 at 3.07 Å)", "F2": "1 Rb at 2.88 Å and 5 Cs (2 at 2.97, 2 at 2.99 and 1 at 3.07 Å)"}, "lowest_mixture_of_other_formulas": [{"formula": "CsF", "space_group": "Fm-3m", "share_of_atoms": 0.833, "formation_energy_eV_per_atom": -2.856, "structure_is_from": "the Materials Project"}, {"formula": "RbF", "space_group": "Fm-3m", "share_of_atoms": 0.167, "formation_energy_eV_per_atom": -2.87, "structure_is_from": "the Materials Project"}], "energy_above_that_mixture_meV_per_atom": 4}, "notes_on_the_results": {"notes": ["The relaxed crystal is itself among the listed phases, one from Alexandria.", "No moments survive from a start with parallel spins.", "The band gap is indirect, from the zone-boundary point k = (0, 1, 0) to Γ. The least direct gap lies at Γ. Here k is in the reciprocal axes of the conventional cell."]}, "run_times": {"relaxation_and_ground_state": ["The learned potential PET-MAD, first guess at the structure, which DFT may not use (12 atoms): 10 s on 4 vCPUs (AMD EPYC).", "r²SCAN single point, 2 runs (12 atoms): 12 s (5×5×5 k-mesh) and 29 s (36 k-points, spin-polarised) on 4 vCPUs.", "r²SCAN relaxation (12 atoms, 36 k-points, 4 steps): 5 s on 16 vCPUs (Intel Xeon).", "r²SCAN single point with band energies (12 atoms, 36 k-points, bands at 84 k-points): 14 s on 16 vCPUs (Intel Xeon).", "r²SCAN single point with band energies, 3 runs (12 atoms, 36 k-points): from 8 s to 25 s (both of those: bands at 15 k-points) on 4 vCPUs, summing to 42 s.", "Together these used 11 vCPU-minutes."]}}